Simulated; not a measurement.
{"formula": "CuSc0.633Ga0.367O2", "space_group": "R-3m", "property": "random alloy", "of": {"alloy": "CuSc1-xGaxO2", "x": 0.367}, "method": {"name": "r²SCAN on a special quasirandom cell of 120 atoms, at 0 K and without the entropy of mixing; the gap is HSE06's without spin–orbit coupling, self-consistent on one k-point, plus what a dense mesh adds in the end members, and with degenerate band edges averaged", "program": "The DFT code, and icet 4.0 for the arrangement", "known_error": "In our tests on 80 compounds of Cu or Ag, HSE06 missed the measured gap by 0.35 eV on average, and was usually too narrow; in 15 alloys, mostly of tetrahedral semiconductors, its bowing was 0.2 eV off on average."}, "notes": ["The distances are means over each shared site's 6 nearest atoms.", "r²SCAN binds monovalent Cu in oxides too weakly against divalent Cu and the metal, by about 0.1 eV for each Cu atom in our test against measurement. So it makes Cu₂O unstable against CuO and Cu, though the real one is stable.", "Coordinates of k are in the reciprocal axes of the conventional cell."], "values": {"band_gap_eV": 3.25, "band_gap_with_spin_orbit_eV": 3.24, "gap_type": "indirect", "valence_top_at": "near k = (0.32, 0.33, 0.34)", "conduction_bottom_at": "Γ", "least_direct_gap_eV": 3.77, "gaps_to_the_conduction_edge_at_other_points_eV": {"zone-boundary point k = (0.5, 0, 0.5)": 3.64}, "bowing_at_this_x_eV": 1.05, "end_members_gaps_in_this_structure_eV": {"CuScO2": 3.6, "CuGaO2": 2.45}, "mixing_energy_meV_per_atom": 25.5, "interaction_parameter_eV_per_shared_site": 0.439, "formation_energy_eV_per_atom": -2.169, "density_g_per_cm3": 5.16, "volume_Å3_per_atom": 12.04, "volume_above_vegards_law_percent": 0.1, "mean_nearest_neighbour_distances_Å": {"Sc–O": 2.11, "Ga–O": 2.01}}, "structure": {"cell": {"a": 3.127, "c": 17.07}, "sites": [["Cu", "3a", 0, 0, 0], [{"Sc": 0.633, "Ga": 0.367}, "3b", 0, 0, 0.5], ["O", "6c", 0, 0, 0.1072]], "relaxed_in": "r²SCAN", "starting_structure": "one between the relaxed CuScO2 and CuGaO2, both begun in the structure of CuScO2, which is a measured one from the Crystallography Open Database"}, "ground_state": {"method": "r²SCAN", "program": "dft", "energy_above_hull_meV_per_atom": 33}, "notes_on_the_results": {"notes": ["The bowing is of the gap from near k = (0.32, 0.33, 0.34) to Γ, which is 4.08 eV in CuScO2 and 2.49 in CuGaO2.", "Among measured and predicted phases the hull is of Sc2O3 (Ia-3), CuGaO2 (R-3m), CuO (C2/c) and Cu, and lies 8 meV per atom below the end members in this structure, from which the mixing energy is taken.", "The structure is the supercell's average, in CuScO2's symmetry, and the atoms lie up to 0.16 Å from its sites. A learned potential took the relaxation's first steps, and DFT finished it.", "The formation energy is relative to fcc Cu, α-Ga, hcp Sc (ferromagnetic in r²SCAN, unlike the real metal; the moments lower that metal by about 40 meV per Sc atom) and O₂ molecules."]}, "run_times": {"this_property": ["r²SCAN single point, 2 runs (4 atoms): 4 s (196 k-points, spin-polarised) and 4 s (864 k-points) on 4 vCPUs (AMD EPYC).", "r²SCAN relaxation (4 atoms, 196 k-points, 5 steps): 4 s on 4 vCPUs (AMD EPYC).", "r²SCAN single point with band energies, 3 runs (4 atoms, 196 k-points): from 3 s (bands at 31 k-points) to 4 s (bands at 150 k-points) on 4 vCPUs (AMD EPYC), summing to 10 s.", "The learned potential PET-MAD, first guess at the structure, which DFT may not use (4 atoms): 11 s on 4 vCPUs (AMD EPYC).", "r²SCAN single point, 5 runs (4 atoms): from 5 s (256 k-points, spin-polarised) to 7 s (240 k-points) on 4 vCPUs (AMD EPYC), summing to 30 s.", "r²SCAN relaxation, 3 runs (4 atoms): from 5 s (196 k-points, 2 steps) to 7 s (256 k-points, 5 steps) on 4 vCPUs (AMD EPYC), summing to 18 s.", "r²SCAN relaxation (120 atoms, 2×2×2 k-mesh, 4 steps): 86 s on 16 vCPUs (AMD EPYC).", "r²SCAN single point with band energies, 4 runs (4 atoms): from 4 s (256 k-points, bands at 25 k-points) to 7 s (256 k-points, bands at 155 k-points) on 4 vCPUs (AMD EPYC), summing to 21 s.", "r²SCAN single point with band energies (120 atoms, 1 k-point, bands at 25 k-points): 3.3 min on 16 vCPUs (AMD EPYC).", "The learned potential PET-MAD, relaxations of the shaken end members, with the choice of their supercell (120 atoms): 66 s on 4 vCPUs (AMD EPYC).", "HSE06 single point with band energies, 4 runs (4 atoms, bands at 7 k-points): from 8 s (30 k-points) to 15 s (432 k-points) on 16 vCPUs (AMD EPYC), summing to 44 s.", "icet and the learned potential PET-MAD, search for a special quasirandom structure, and its relaxation to start DFT from (120 atoms): 68 s on 4 vCPUs (AMD EPYC).", "r²SCAN+SOC single point with band energies, 2 runs (4 atoms, 30 k-points, bands at 7 k-points): 6 to 7 s each on 4 vCPUs (AMD EPYC).", "HSE06 single point with unfolded bands (120 atoms, 1 k-point, bands at 6 k-points): 81 min on 16 vCPUs (AMD EPYC).", "Together these used 23 vCPU-hours.", "Its runs, timed or not, include those on its pure end members."]}}